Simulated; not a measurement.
{"formula": "VCl3", "space_group": "R-3", "property": "relaxed structure and ground state", "method": {"name": "r²SCAN-L", "program": "VASP 6.6.1", "in_general": "The crystal is relaxed with density functional theory in VASP, a plane-wave PAW code, using r²SCAN-L, a meta-GGA functional that takes the density's Laplacian in place of the orbitals' kinetic energy, with spin. DFT starts from a learned potential's guess (PET-MAD or PET-OMat) where that lies near the starting structure, and from the starting structure too where the guess goes far. A few collinear magnetic orders are tried wherever a moment survives, and the relaxation keeps the starting symmetry unless such an order lowers it. All this is at 0 K, for perfectly ordered crystals, without zero-point energy, spin–orbit coupling, a Hubbard U or long-range dispersion forces. VASP gives the energies, forces and stresses, and our own optimiser moves the atoms and the cell, with the stress corrected for the finite cutoff. With moments it converges badly in VASP at these settings. In our tests on 16 small magnets a tenth of its runs failed, and only four crystals had a result after four or more hours on 16 CPUs. Four elements that it doesn't take here converged in it to energies that seem too low by over 0.1 eV per atom, and a compound could do the same.", "caveats": ["In our tests this functional took one or more elements, which it isn't run on, to energies that seem too low by over 0.1 eV per atom. A compound could do the same."]}, "caution": "Some of these results are doubtful; see the notes after them.", "values": {"volume_Å3_per_atom": 23.34, "density_g_per_cm3": 2.8, "formation_energy_eV_per_atom": -1.54, "band_gap_eV": 0.33, "least_direct_gap_eV": 0.35, "magnetic_order": "ferromagnetic", "net_spin_moment_μB_per_formula_unit": 2.0, "largest_atomic_spin_moment_μB": 1.7}, "structure": {"cell": {"a": 6.03, "c": 17.79}, "sites": [["V", "6c", 0, 0, 0.1667], ["Cl", "18f", 0.0002, 0.3489, 0.4242]], "relaxed_in": "r²SCAN-L", "starting_structure": "a measured one from the Crystallography Open Database", "before_relaxation": {"space_group": "R-3", "cell": {"a": 6.012, "c": 17.34}, "sites": [["V", "6c", 0, 0, 0.1667], ["Cl", "18f", 0, 0.3333, 0.422]]}}, "measured": ["Measured at an unlisted temperature: a = 6.012 Å and c = 17.340 Å (Klemm and Krose, Zeitschrift für anorganische und allgemeine Chemie 253, 218, 1947; COD 1536707). Cells that old were often given in kX units, and so may be 0.2% too short. The relaxed volume is 3.2% larger. In the measured cell, the relaxed fractional coordinates put every atom within 0.11 Å of its measured place."], "notes_on_the_results": {"notes": ["Relaxed VCl₃: space group R-3, 8 atoms in the primitive cell, 23.34 Å³ per atom, 2.80 g/cm³", "Neighbours: V has 6 Cl at 2.38 Å [VCl₆ octahedron]. Cl has 2 V at 2.38 Å (94° apart). The shortest V–V distance is 3.48 Å.", "The strongest bonds, judged by their lengths, form layers, and the shortest contact between those is Cl–Cl at 3.78 Å.", "DFT ends in this structure both from the starting structure and from a learned potential's guess.", "Formation energy: −1.540 eV per atom, from bcc V (space group Im-3m) and Cl₂ molecules.", "Magnetism: undecided, since the lowest states are too close to rank with confidence. One has opposed spins and no net moment, and the results here are for another, which is ferromagnetic, with a net moment of 2.00 μB per formula unit (μ₀M = 0.250 T). The moments within atomic spheres, whose radii are about 0.4 of each atom's shortest bond and so grow with it, are V 1.70 μB.", "This is the lowest state found from ten collinear starts. On the structure relaxed from parallel spins, rougher runs with fewer k-points give the states these energies in meV per V, by the share of V–V pairs that are opposed: parallel, 0; none at 3.48 Å and all at 5.90 Å, +1.1; 1/3 at 3.48 Å and none at 5.90 Å, +4.8; 1/3 at 3.48 Å and all at 5.90 Å, +4.9; all at 3.48 Å and none at 5.90 Å, +173. With each relaxed and with the full k-points, the best other state lies 1.4 meV per V higher. In the rougher runs, an opposed order at +4.8 meV per V has a gap in r²SCAN-L that is 0.23 eV wider than parallel spins'. The list leaves out further states, from +5.4 up. In the list, the state at +173 is a metal.", "Band gap (r²SCAN-L): 0.33 eV, indirect, from a point near k = (0.31, 0.01, 1.03) to the zone-boundary point k = (0, 0, 1.5). Both edges belong to the majority spin. The least direct gap within one spin is 0.35 eV, at the zone-boundary point k = (0, 0, 1.5). Here k is in the reciprocal axes of the conventional cell."]}, "run_times": {"this_calculation": ["VASP, r²SCAN-L single point, 7 runs (light settings): from 91 s (8 atoms, 4×4×4 k-mesh) to 12 min (16 atoms, 32 k-points, spin-polarised) on 4 vCPUs, summing to 35 min.", "VASP, r²SCAN-L single point, 7 runs (spin-polarised): from 7.5 min (8 atoms, 128 k-points) to 36 min (32 atoms, 16 k-points, light settings) on 16 vCPUs, summing to 2.2 h.", "The learned potential PET-OMat, finite-difference Hessian to precondition DFT's relaxation, 6 runs: from 7 s (16 atoms) to 11 s (8 atoms) on 4 vCPUs (AMD EPYC), summing to 55 s.", "VASP, r²SCAN-L relaxation, 6 runs (spin-polarised): from 11 min (8 atoms, 3×3×3 k-mesh, 5 steps) to 82 min (8 atoms, 100 k-points, 12 steps) on 16 vCPUs, summing to 3.2 h.", "VASP, r²SCAN-L single point with band energies (8 atoms, 100 k-points, bands at 190 k-points, spin-polarised): 11 min on 16 vCPUs (AMD EPYC).", "Together these used 91 vCPU-hours."]}}